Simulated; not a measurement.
{"formula": "ZrZn2Ge2", "space_group": "Cmcm", "property": "relaxed structure and formation energy", "method": {"name": "r²SCAN", "program": "dft", "known_error": "On alloys and other crystals with few anions or none in our tests, it missed measured formation enthalpies by 0.05 eV per atom and volumes by 1.5% on average. Its competing phases and elements may have used one too. Put on one zero, their energies agreed within 0.13 meV per atom in nine of ten, but about one magnetic run in fifty ended in another state."}, "notes": ["A learned potential took the relaxation's first steps, and DFT finished it. No distortion of lower symmetry was looked for, except any that an order of spins or orbitals brings, so the crystal may be unstable against one.", "The hull is built from a list of measured and predicted phases of these elements, in the same method. Most of those were relaxed by a learned potential and then loosely by DFT, which in a few left the potential's cell as it was.", "In our tests the cohesive energies of 22 transition metals missed by 0.4 eV per atom on average, and a compound carries its elements' errors in proportion.", "The states at the Fermi level are averaged over about 0.1 eV.", "A label such as Zn1 counts that element's sites, in the structure's order.", "The formation energy is relative to ω-Zr (lower in r²SCAN than its usual form), hcp Zn and diamond Ge.", "Our list of phases has no other structure of this formula, so none was compared."], "values": {"formation_energy_eV_per_atom": -0.35, "energy_above_hull_meV_per_atom": 28, "cohesive_energy_eV_per_atom": 3.63, "band_gap_eV": 0.0, "states_at_fermi_level_per_eV_per_atom": 0.28, "unenhanced_sommerfeld_coefficient_mJ_per_K2_per_mol_of_atoms": 0.67, "density_g_per_cm3": 7.36, "volume_Å3_per_atom": 16.56, "magnetic_order": "none", "dimensions_of_bonding": 3, "is_polar": false, "nearest_neighbours_Å": {"Zn–Ge": 2.63, "Ge–Ge": 2.69, "Zr–Ge": 2.8}, "neighbours": {"Zr": "8 Ge (4 at 2.80 and 4 at 2.89 Å) and 4 Zn (2 at 3.19 and 2 at 3.21 Å) [distorted cuboctahedron]", "Zn1": "2 Ge at 2.63 Å, 8 Zn (4 at 2.69, 2 at 2.71 and 2 at 2.72 Å) and 2 Zr at 3.19 Å [cuboctahedron]", "Zn2": "2 Ge at 2.64 Å, 8 Zn (6 at 2.69 and 2 at 2.71 Å) and 2 Zr at 3.21 Å [cuboctahedron]", "Ge1": "4 Zn (2 at 2.63 and 2 at 2.64 Å) and 4 Zr at 2.80 Å", "Ge2": "4 Ge at 2.69 Å and 4 Zr at 2.89 Å"}, "shortest_distances_of_other_pairs_Å": {"Zr–Zr": 3.81}, "lowest_mixture_of_other_formulas": [{"formula": "ZrGe2", "space_group": "Cmcm", "share_of_atoms": 0.5, "formation_energy_eV_per_atom": -0.625, "structure_is_from": "the Materials Project"}, {"formula": "ZrZn12", "space_group": "I4/mmm", "share_of_atoms": 0.433, "formation_energy_eV_per_atom": -0.151, "structure_is_from": "Alexandria"}, {"formula": "Ge", "share_of_atoms": 0.067}], "energy_above_that_mixture_meV_per_atom": 28}, "structure": {"cell": {"a": 3.806, "b": 22.854, "c": 3.809}, "sites": [["Zr", "4c", 0, 0.1548, 0.25], ["Zn", "4c", 0, 0.5426, 0.25], ["Zn", "4c", 0, 0.9585, 0.25], ["Ge", "4c", 0, 0.3782, 0.25], ["Ge", "4c", 0, 0.7499, 0.25]], "relaxed_in": "r²SCAN", "before_relaxation": {"source": "a calculated one from the Alexandria database", "space_group": "Cmcm", "cell": {"a": 3.857, "b": 22.848, "c": 3.85}, "sites": [["Zr", "4c", 0, 0.1543, 0.25], ["Zn", "4c", 0, 0.5429, 0.25], ["Zn", "4c", 0, 0.9576, 0.25], ["Ge", "4c", 0, 0.3751, 0.25], ["Ge", "4c", 0, 0.7502, 0.25]]}}, "notes_on_the_results": {"notes": ["The relaxed crystal is itself among the listed phases, one from Alexandria.", "No lower state came from starting with parallel spins.", "Its electrons could fill whole bands, but these overlap the next by at least 0.85 eV."]}, "run_times": {"relaxation_and_ground_state": ["The learned potential PET-MAD, first guess at the structure, which DFT may not use (10 atoms): 14 s on 4 vCPUs (AMD EPYC).", "r²SCAN single point, 5 runs (10 atoms): from 11 s (243 k-points, light settings) to 28 s (640 k-points) on 4 vCPUs (AMD EPYC), summing to 87 s.", "r²SCAN relaxation, 2 runs (10 atoms): 12 s (240 k-points, 6 steps) and 16 s (640 k-points, 4 steps) on 16 vCPUs (AMD EPYC).", "r²SCAN single point with band energies (10 atoms, 280 k-points, bands at 280 k-points): 16 s on 16 vCPUs (AMD EPYC).", "Together these used 18 vCPU-minutes."]}}